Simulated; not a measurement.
{"formula": "Ba(OH)I", "space_group": "Pnma", "property": "electronic permittivity and Born charges", "method": {"name": "HSE06 perturbation theory, with the ions held, on the structure from r²SCAN+rVV10", "program": "dft", "known_error": "In our tests of HSE06 on 19 crystals without moments, the electronic permittivity was typically 2% from the measured one, and at worst 35% too low, but no tested crystal was molecular or hydrogen-bonded."}, "notes": ["The indices and the reflectance, at normal incidence, hold well below the gap and above the vibrations, and the polarisability is by Clausius and Mossotti's relation. A single permittivity is a mean over directions, and the single index and the reflectance follow from the mean electronic permittivity. The principal indices are listed lowest first, and the birefringence is their spread.", "Tensors have x along a and y in the plane of a and b, and a Born tensor is that of the atom at its site's listed position, with a row for each direction of the field.", "The structure's stability wasn't tested in HSE06.", "The values leave out spin–orbit coupling.", "The remaining notes are on the crystal's structure and ground state.", "The gap in r²SCAN+rVV10 is typically 20 to 30% too narrow, by our tests.", "With spin–orbit coupling a gap in r²SCAN+rVV10 is usually too narrow, so it needn't be nearer the real one than the gap without."], "caution": "Some of these results are doubtful; see the notes after them.", "structure": {"cell": {"a": 7.981, "b": 4.481, "c": 11.002}, "sites": [["Ba", "4c", 0.1884, 0.25, 0.0813], ["O", "4c", 0.3676, 0.25, 0.4646], ["H", "4c", 0.285, 0.25, 0.4005], ["I", "4c", 0.4695, 0.25, 0.8195]], "relaxed_in": "r²SCAN+rVV10", "starting_structure": "a calculated one from the Materials Project"}, "values": {"electronic_permittivity": 3.35, "refractive_index": 1.83, "principal_refractive_indices": [1.802, 1.835, 1.852], "birefringence": 0.05, "reflectance_below_the_gap": 0.086, "electronic_polarisability_Å3_per_formula_unit": 10.3, "electronic_permittivity_tensor": [[3.37, 0, 0], [0, 3.43, 0], [0, 0, 3.25]], "born_charges_e": [{"site": "Ba", "mean": 2.66, "tensor": [[2.67, 0, 0.03], [0, 2.87, 0], [0.03, 0, 2.44]]}, {"site": "O", "mean": -1.77, "tensor": [[-1.78, 0, 0.3], [0, -2.08, 0], [0.32, 0, -1.45]]}, {"site": "H", "mean": 0.36, "tensor": [[0.34, 0, -0.04], [0, 0.51, 0], [-0.06, 0, 0.22]]}, {"site": "I", "mean": -1.25, "tensor": [[-1.23, 0, -0.11], [0, -1.3, 0], [-0.1, 0, -1.21]]}]}, "ground_state": {"method": "r²SCAN+rVV10", "program": "dft", "energy_above_hull_meV_per_atom": 0, "magnetic_order": "none"}, "notes_on_the_results": {"notes": ["Those differ slightly, which adds to the error of any difference between the runs, and can by itself fail a check.", "The field's k-mesh was a little too coarse. So HSE06's response is corrected by two thirds of the change that r²SCAN shows from that mesh to a converged one, since HSE06's electronic permittivity changed by about that share in our tests. Uncorrected, the mean electronic permittivity is 3.31."]}, "run_times": {"this_property": ["HSE06 single point (16 atoms, 8 k-points): 11 s on 16 vCPUs (AMD EPYC).", "HSE06 DFPT permittivity and Born charges with their ground state (16 atoms, 8 k-points): 8.5 min on 16 vCPUs (AMD EPYC).", "r²SCAN DFPT permittivity and Born charges with their ground state (16 atoms, 8 k-points): 1.9 min on 4 vCPUs (AMD EPYC).", "r²SCAN DFPT permittivity and Born charges with their ground state (16 atoms, 30 k-points, further k-points of its own for the field's response): 22 s on 16 vCPUs (AMD EPYC).", "Together these used 2.5 vCPU-hours."]}}